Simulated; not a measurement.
{"formula": "YPtCuSn2", "space_group": "I-4m2", "property": "plasma frequency and Fermi velocity", "method": {"name": "r²SCAN", "program": "The DFT code and BoltzTraP2 26.3.1", "known_error": "In our tests on 28 metals, its plasma frequencies missed the measured ones by 13% in the median and were mostly too high, most of all in the magnets Fe and FeSn, at 1.7 and 2.6 times the measured."}, "notes": ["BoltzTraP2 interpolated the bands from 180 irreducible k-points. The sums over the Fermi surface are at 300 K, without spin–orbit coupling. The plasma frequency is Drude's, unscreened. All electrons are taken to have one mean free path λ, which isn't calculated. Correlations that make electrons heavier are left out.", "The remaining notes are on the crystal's structure and ground state.", "r²SCAN puts grey tin, the reference for Sn, about 0.1 eV per atom too far below white tin, the metal (against the real difference in Mehl et al., arXiv:2010.07168). So a metal's formation energy can be about 0.1 eV too high for each Sn atom, as our fit to measured intermetallics also finds, with a wide scatter. That changes its energy above the hull only where elemental Sn is a competing phase."], "structure": {"cell": {"a": 4.386, "c": 11.081}, "sites": [["Y", "2a", 0, 0, 0], ["Pt", "2c", 0, 0.5, 0.25], ["Cu", "2d", 0, 0.5, 0.75], ["Sn", "4e", 0, 0, 0.3759]], "relaxed_in": "r²SCAN", "starting_structure": "a guess, made by putting other elements into a known structure and scaling its cell"}, "values": {"plasma_frequency_eV": 5.35, "rms_fermi_velocity_1e5_m_per_s": 8.19, "resistivity_times_mean_free_path_1e-16_ohm_m2": 14.5, "lowest_plasma_frequency_eV": 4.73, "highest_plasma_frequency_eV": 6.43, "resistivity_times_mean_free_path_along_best_axis_1e-16_ohm_m2": 10.1, "resistivity_times_mean_free_path_along_worst_axis_1e-16_ohm_m2": 18.6}, "ground_state": {"method": "r²SCAN", "program": "dft", "energy_above_hull_meV_per_atom": 176, "magnetic_order": "none"}, "notes_on_the_results": {"notes": ["The plasma frequency is 4.73 eV in the ab plane and 6.43 along c, with a root mean square of 5.35.", "The resistivity times λ is 18.6 × 10⁻¹⁶ Ω m² in the ab plane and 10.1 along c, with a harmonic mean of 14.5."]}, "run_times": {"this_property": ["r²SCAN single point with band energies, 3 runs (5 atoms, 400 k-points): from 12 s (bands at 89 k-points) to 28 s (bands at 320 k-points) on 4 vCPUs (AMD EPYC), summing to 56 s.", "BoltzTraP2, band interpolation and Boltzmann transport, 2 runs (5 atoms, 3 bands): 6 s (89 irreducible k-points) and 6 s (180 irreducible k-points) on 4 vCPUs (AMD EPYC).", "Together these used 4.5 vCPU-minutes."]}}